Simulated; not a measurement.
{"material": "amorphous Sn₀.₉Hf₀.₁O₁.₂₂N₀.₅₂ on GaN", "family": "amorphous insulators on GaN and silicon carbide", "design": {"channel": "GaN", "host": "Sn", "guest": "Hf", "share": 0.1, "nitrogen": 0.3}, "what": "one periodic stack of amorphous Sn₀.₉Hf₀.₁O₁.₂₂N₀.₅₂ and GaN(0001), with two interfaces", "formula": "Ga120Hf4Sn38H18N144O57", "method": "Quenched from the melt with the learned potential PET-MAD, and partly relaxed in r²SCAN with the channel's inner planes held. The barriers use this stack's line-up, HSE06 edges for the channel, and dielectric-dependent PBE0 edges for the vibrating glass. The channel is two mirrored halves, whose backs are capped with hydrogen and face each other across a gap.", "check_against_measurements": {"summary": "Barriers for holes were compared with 18 photoemission values from three groups, mostly of simple oxides on GaN. A change of insulator within one group's values was 0.63 eV off, against 1.03 eV for predicting no change, but among the metal oxides alone it was hardly better than predicting no change. Barriers for electrons failed the same check (1.6 eV off, no better than no change), and oxynitrides, the interface's own dipole and the other properties are unchecked.", "properties": {"barrier for holes": {"bar": "missed, with an error in a change of 0.63 eV, where 0.5 was allowed and predicting no change gives 1.03", "least_change_taken_as_resolved": "0.65 eV"}}, "failed": {"barrier for electrons": "an error in a change of 1.63 eV, against a bar of 0.50 and 1.60 for predicting no change"}}, "caveats": ["The hybrid's gaps of these glasses can miss those of real films by about 2 eV either way. Silica's is 9.9 eV against a measured 8.9 (Afanas'ev and Stesmans, 2000), and MgO's barriers on GaN are 2.3 eV for holes and 0.1 for electrons, against a measured 1.2 and 2.8 (Supardan and colleagues, 2019)."], "caution": "Some of these results are doubtful; see the notes after them.", "quench_ps": 13.8, "barriers_ev": {"electrons": -0.141, "holes": -0.511}, "r2scan_gap_at_one_k_point_ev": 0.124, "largest_force_left_ev_angstrom": 0.12, "structure_from_learned_potential": {"lattice_angstrom": [[9.567, 5.524, 0.0], [-9.567, 5.524, 0.0], [0.0, 0.0, 46.644]], "sites_fractional": [["Ga", 0.0024, 0.5043, 0.6032], ["Ga", 0.1632, 0.8336, 0.6024], ["Ga", 0.9989, 0.0014, 0.6015], ["Ga", 0.1655, 0.3336, 0.6014], ["Ga", 0.3291, 0.6667, 0.6001], ["Ga", 0.3344, 0.1703, 0.6], ["Ga", 0.4978, 0.4982, 0.6005], ["Ga", 0.6679, 0.8373, 0.5988], ["Ga", 0.5001, 0.0012, 0.6003], ["Ga", 0.6683, 0.3374, 0.6009], ["Ga", 0.8334, 0.6687, 0.6005], ["Ga", 0.8323, 0.1686, 0.6032], ["N", 0.1649, 0.6692, 0.5877], ["N", 0.3319, 0.0007, 0.5884], ["N", 0.1656, 0.1671, 0.588], ["N", 0.3309, 0.4996, 0.5875], ["N", 0.4981, 0.8335, 0.5875], ["N", 0.501, 0.3342, 0.587], ["N", 0.6657, 0.6674, 0.5876], ["N", 0.8344, 0.0045, 0.5875], ["N", 0.6667, 0.1688, 0.5882], ["N", 0.8365, 0.5037, 0.5878], ["N", 0.9984, 0.8357, 0.5878], ["N", 0.9994, 0.3356, 0.5889], ["Ga", 0.1657, 0.6667, 0.5459], ["Ga", 0.3327, 0.9996, 0.5459], ["Ga", 0.1662, 0.1667, 0.5457], ["Ga", 0.3328, 0.4996, 0.5456], ["Ga", 0.4994, 0.8332, 0.5453], ["Ga", 0.5005, 0.3334, 0.5453], ["Ga", 0.6668, 0.6664, 0.5455], ["Ga", 0.8341, 0.0015, 0.5456], ["Ga", 0.6673, 0.1672, 0.546], ["Ga", 0.8344, 0.5006, 0.5459], ["Ga", 0.0, 0.8338, 0.5458], ["Ga", 0.9997, 0.3338, 0.5465], ["N", 0.0, 0.5, 0.5321], ["N", 0.1667, 0.8333, 0.5321], ["N", 0.0, 0.0, 0.5321], ["N", 0.1667, 0.3333, 0.5321], ["N", 0.3333, 0.6667, 0.5321], ["N", 0.3333, 0.1667, 0.5321], ["N", 0.5, 0.5, 0.5321], ["N", 0.6667, 0.8333, 0.5321], ["N", 0.5, 0.0, 0.5321], ["N", 0.6667, 0.3333, 0.5321], ["N", 0.8333, 0.6667, 0.5321], ["N", 0.8333, 0.1667, 0.5321], ["Ga", 0.0, 0.5, 0.4902], ["Ga", 0.1667, 0.8333, 0.4902], ["Ga", 0.0, 0.0, 0.4902], ["Ga", 0.1667, 0.3333, 0.4902], ["Ga", 0.3333, 0.6667, 0.4902], ["Ga", 0.3333, 0.1667, 0.4902], ["Ga", 0.5, 0.5, 0.4902], ["Ga", 0.6667, 0.8333, 0.4902], ["Ga", 0.5, 0.0, 0.4902], ["Ga", 0.6667, 0.3333, 0.4902], ["Ga", 0.8333, 0.6667, 0.4902], ["Ga", 0.8333, 0.1667, 0.4902], ["N", 0.1667, 0.6667, 0.4764], ["N", 0.3333, 1.0, 0.4764], ["N", 0.1667, 0.1667, 0.4764], ["N", 0.3333, 0.5, 0.4764], ["N", 0.5, 0.8333, 0.4764], ["N", 0.5, 0.3333, 0.4764], ["N", 0.6667, 0.6667, 0.4764], ["N", 0.8333, 1.0, 0.4764], ["N", 0.6667, 0.1667, 0.4764], ["N", 0.8333, 0.5, 0.4764], ["N", 0.0, 0.8333, 0.4764], ["N", 1.0, 0.3333, 0.4764], ["Ga", 0.1667, 0.6667, 0.4345], ["Ga", 0.3333, 1.0, 0.4345], ["Ga", 0.1667, 0.1667, 0.4345], ["Ga", 0.3333, 0.5, 0.4345], ["Ga", 0.5, 0.8333, 0.4345], ["Ga", 0.5, 0.3333, 0.4345], ["Ga", 0.6667, 0.6667, 0.4345], ["Ga", 0.8333, 1.0, 0.4345], ["Ga", 0.6667, 0.1667, 0.4345], ["Ga", 0.8333, 0.5, 0.4345], ["Ga", 0.0, 0.8333, 0.4345], ["Ga", 1.0, 0.3333, 0.4345], ["N", 0.0, 0.5, 0.4208], ["N", 0.1667, 0.8333, 0.4208], ["N", 0.0, 0.0, 0.4208], ["N", 0.1667, 0.3333, 0.4208], ["N", 0.3333, 0.6667, 0.4208], ["N", 0.3333, 0.1667, 0.4208], ["N", 0.5, 0.5, 0.4208], ["N", 0.6667, 0.8333, 0.4208], ["N", 0.5, 0.0, 0.4208], ["N", 0.6667, 0.3333, 0.4208], ["N", 0.8333, 0.6667, 0.4208], ["N", 0.8333, 0.1667, 0.4208], ["Ga", 0.0, 0.5, 0.3788], ["Ga", 0.1667, 0.8333, 0.3788], ["Ga", 0.0, 0.0, 0.3788], ["Ga", 0.1667, 0.3333, 0.3788], ["Ga", 0.3333, 0.6667, 0.3788], ["Ga", 0.3333, 0.1667, 0.3788], ["Ga", 0.5, 0.5, 0.3788], ["Ga", 0.6667, 0.8333, 0.3788], ["Ga", 0.5, 0.0, 0.3788], ["Ga", 0.6667, 0.3333, 0.3788], ["Ga", 0.8333, 0.6667, 0.3788], ["Ga", 0.8333, 0.1667, 0.3788], ["N", 0.1667, 0.6667, 0.3651], ["N", 0.3333, 1.0, 0.3651], ["N", 0.1667, 0.1667, 0.3651], ["N", 0.3333, 0.5, 0.3651], ["N", 0.5, 0.8333, 0.3651], ["N", 0.5, 0.3333, 0.3651], ["N", 0.6667, 0.6667, 0.3651], ["N", 0.8333, 1.0, 0.3651], ["N", 0.6667, 0.1667, 0.3651], ["N", 0.8333, 0.5, 0.3651], ["N", 0.0, 0.8333, 0.3651], ["N", 1.0, 0.3333, 0.3651], ["H", 0.3333, 1.0, 0.3432], ["H", 0.1667, 0.1667, 0.3432], ["H", 0.3333, 0.5, 0.3432], ["H", 0.5, 0.8333, 0.3432], ["H", 0.6667, 0.6667, 0.3432], ["H", 0.6667, 0.1667, 0.3432], ["H", 0.8333, 0.5, 0.3432], ["H", 0.0, 0.8333, 0.3432], ["H", 1.0, 0.3333, 0.3432], ["Ga", 0.999, 0.4988, 0.0008], ["Ga", 0.1634, 0.831, 0.0], ["Ga", 0.9978, 0.9963, 0.0011], ["Ga", 0.1662, 0.331, 0.0014], ["Ga", 0.3302, 0.6653, 0.0004], ["Ga", 0.3294, 0.1636, 0.9979], ["Ga", 0.4946, 0.4971, 0.0001], ["Ga", 0.6659, 0.8354, 0.0015], ["Ga", 0.4997, 0.0009, 0.9996], ["Ga", 0.663, 0.3329, 0.9999], ["Ga", 0.8306, 0.6651, 0.0003], ["Ga", 0.8331, 0.1643, 0.0046], ["N", 0.1636, 0.6647, 0.014], ["N", 0.333, 0.0002, 0.0128], ["N", 0.1653, 0.1634, 0.0135], ["N", 0.3312, 0.4984, 0.0142], ["N", 0.4975, 0.8344, 0.0138], ["N", 0.4954, 0.3305, 0.013], ["N", 0.6623, 0.664, 0.0135], ["N", 0.8336, 0.9974, 0.0155], ["N", 0.6651, 0.168, 0.0139], ["N", 0.831, 0.4978, 0.0128], ["N", 0.996, 0.8292, 0.0144], ["N", 0.0009, 0.3342, 0.0144], ["Ga", 0.1667, 0.6669, 0.0558], ["Ga", 0.3334, 0.0004, 0.0552], ["Ga", 0.167, 0.166, 0.0556], ["Ga", 0.3336, 0.5001, 0.0559], ["Ga", 0.4995, 0.8337, 0.0557], ["Ga", 0.4988, 0.3327, 0.0553], ["Ga", 0.666, 0.666, 0.0556], ["Ga", 0.8337, 0.9988, 0.0568], ["Ga", 0.6654, 0.1668, 0.0561], ["Ga", 0.8331, 0.4998, 0.0556], ["Ga", 0.9997, 0.8326, 0.0559], ["Ga", 0.0011, 0.3344, 0.0564], ["N", 0.0, 0.5, 0.0694], ["N", 0.1667, 0.8333, 0.0694], ["N", 0.0, 0.0, 0.0694], ["N", 0.1667, 0.3333, 0.0694], ["N", 0.3333, 0.6667, 0.0694], ["N", 0.3333, 0.1667, 0.0694], ["N", 0.5, 0.5, 0.0694], ["N", 0.6667, 0.8333, 0.0694], ["N", 0.5, 0.0, 0.0694], ["N", 0.6667, 0.3333, 0.0694], ["N", 0.8333, 0.6667, 0.0694], ["N", 0.8333, 0.1667, 0.0694], ["Ga", 0.0, 0.5, 0.1114], ["Ga", 0.1667, 0.8333, 0.1114], ["Ga", 0.0, 0.0, 0.1114], ["Ga", 0.1667, 0.3333, 0.1114], ["Ga", 0.3333, 0.6667, 0.1114], ["Ga", 0.3333, 0.1667, 0.1114], ["Ga", 0.5, 0.5, 0.1114], ["Ga", 0.6667, 0.8333, 0.1114], ["Ga", 0.5, 0.0, 0.1114], ["Ga", 0.6667, 0.3333, 0.1114], ["Ga", 0.8333, 0.6667, 0.1114], ["Ga", 0.8333, 0.1667, 0.1114], ["N", 0.1667, 0.6667, 0.1251], ["N", 0.3333, 1.0, 0.1251], ["N", 0.1667, 0.1667, 0.1251], ["N", 0.3333, 0.5, 0.1251], ["N", 0.5, 0.8333, 0.1251], ["N", 0.5, 0.3333, 0.1251], ["N", 0.6667, 0.6667, 0.1251], ["N", 0.8333, 1.0, 0.1251], ["N", 0.6667, 0.1667, 0.1251], ["N", 0.8333, 0.5, 0.1251], ["N", 0.0, 0.8333, 0.1251], ["N", 1.0, 0.3333, 0.1251], ["Ga", 0.1667, 0.6667, 0.167], ["Ga", 0.3333, 1.0, 0.167], ["Ga", 0.1667, 0.1667, 0.167], ["Ga", 0.3333, 0.5, 0.167], ["Ga", 0.5, 0.8333, 0.167], ["Ga", 0.5, 0.3333, 0.167], ["Ga", 0.6667, 0.6667, 0.167], ["Ga", 0.8333, 1.0, 0.167], ["Ga", 0.6667, 0.1667, 0.167], ["Ga", 0.8333, 0.5, 0.167], ["Ga", 0.0, 0.8333, 0.167], ["Ga", 1.0, 0.3333, 0.167], ["N", 0.0, 0.5, 0.1808], ["N", 0.1667, 0.8333, 0.1808], ["N", 0.0, 0.0, 0.1808], ["N", 0.1667, 0.3333, 0.1808], ["N", 0.3333, 0.6667, 0.1808], ["N", 0.3333, 0.1667, 0.1808], ["N", 0.5, 0.5, 0.1808], ["N", 0.6667, 0.8333, 0.1808], ["N", 0.5, 0.0, 0.1808], ["N", 0.6667, 0.3333, 0.1808], ["N", 0.8333, 0.6667, 0.1808], ["N", 0.8333, 0.1667, 0.1808], ["Ga", 0.0, 0.5, 0.2227], ["Ga", 0.1667, 0.8333, 0.2227], ["Ga", 0.0, 0.0, 0.2227], ["Ga", 0.1667, 0.3333, 0.2227], ["Ga", 0.3333, 0.6667, 0.2227], ["Ga", 0.3333, 0.1667, 0.2227], ["Ga", 0.5, 0.5, 0.2227], ["Ga", 0.6667, 0.8333, 0.2227], ["Ga", 0.5, 0.0, 0.2227], ["Ga", 0.6667, 0.3333, 0.2227], ["Ga", 0.8333, 0.6667, 0.2227], ["Ga", 0.8333, 0.1667, 0.2227], ["N", 0.1667, 0.6667, 0.2364], ["N", 0.3333, 1.0, 0.2364], ["N", 0.1667, 0.1667, 0.2364], ["N", 0.3333, 0.5, 0.2364], ["N", 0.5, 0.8333, 0.2364], ["N", 0.5, 0.3333, 0.2364], ["N", 0.6667, 0.6667, 0.2364], ["N", 0.8333, 1.0, 0.2364], ["N", 0.6667, 0.1667, 0.2364], ["N", 0.8333, 0.5, 0.2364], ["N", 0.0, 0.8333, 0.2364], ["N", 1.0, 0.3333, 0.2364], ["H", 0.3333, 1.0, 0.2583], ["H", 0.1667, 0.1667, 0.2583], ["H", 0.3333, 0.5, 0.2583], ["H", 0.5, 0.8333, 0.2583], ["H", 0.6667, 0.6667, 0.2583], ["H", 0.6667, 0.1667, 0.2583], ["H", 0.8333, 0.5, 0.2583], ["H", 0.0, 0.8333, 0.2583], ["H", 1.0, 0.3333, 0.2583], ["N", 0.1558, 0.846, 0.6428], ["O", 0.0107, 0.3418, 0.6872], ["O", 0.1609, 0.1394, 0.9091], ["N", 0.8054, 0.8476, 0.8022], ["O", 0.8469, 0.1588, 0.9652], ["O", 0.5664, 0.5167, 0.8555], ["Sn", 0.2085, 0.5152, 0.8789], ["O", 0.0466, 0.9468, 0.8554], ["O", 0.8422, 0.9933, 0.9139], ["O", 0.9963, 0.9751, 0.9611], ["Sn", 0.7418, 0.9734, 0.827], ["N", 0.6502, 0.6756, 0.9157], ["Sn", 0.5654, 0.6718, 0.8768], ["O", 0.1272, 0.5075, 0.7423], ["O", 0.7446, 0.8295, 0.86], ["Sn", 0.6065, 0.7619, 0.72], ["Sn", 0.4955, 0.6683, 0.6596], ["O", 0.4931, 0.9971, 0.6411], ["Sn", 0.9857, 0.3163, 0.9411], ["Sn", 0.0365, 0.2929, 0.8233], ["Sn", 0.3668, 0.7589, 0.8197], ["O", 0.7157, 0.3742, 0.7429], ["O", 0.6189, 0.0025, 0.858], ["O", 0.973, 0.6364, 0.7513], ["Sn", 0.5688, 0.0091, 0.7625], ["N", 0.0086, 0.5141, 0.6446], ["O", 0.1654, 0.3178, 0.6424], ["N", 0.4356, 0.5639, 0.8032], ["O", 0.7316, 0.7051, 0.7467], ["Sn", 0.9394, 0.7979, 0.739], ["O", 0.9912, 0.8557, 0.9087], ["O", 0.006, 0.4899, 0.9591], ["N", 0.4985, 0.4954, 0.641], ["N", 0.1511, 0.304, 0.7872], ["O", 0.1545, 0.3167, 0.9611], ["N", 0.0228, 0.0174, 0.7434], ["Sn", 0.6565, 0.5025, 0.9338], ["O", 0.8359, 0.6807, 0.6419], ["Sn", 0.4918, 0.6832, 0.9401], ["Sn", 0.1594, 0.9802, 0.9369], ["N", 0.321, 0.1636, 0.9558], ["O", 0.8277, 0.9993, 0.6881], ["N", 0.3198, 0.6501, 0.9601], ["Sn", 0.1104, 0.7949, 0.8764], ["O", 0.4603, 0.6304, 0.7483], ["Sn", 0.6556, 0.0205, 0.6688], ["O", 0.8676, 0.1317, 0.7996], ["N", 0.7275, 0.3204, 0.8475], ["N", 0.2293, 0.667, 0.7882], ["Sn", 0.7599, 0.196, 0.8742], ["Sn", 0.6138, 0.7299, 0.7814], ["O", 0.5255, 0.8624, 0.911], ["Sn", 0.0168, 0.6874, 0.6686], ["Sn", 0.833, 0.3407, 0.666], ["Sn", 0.9096, 0.4235, 0.7526], ["O", 0.3345, 0.5088, 0.6852], ["O", 0.8071, 0.6553, 0.9597], ["Sn", 0.6909, 0.019, 0.9375], ["N", 0.6688, 0.1871, 0.6906], ["Hf", 0.6658, 0.5018, 0.6682], ["O", 0.737, 0.4601, 0.9003], ["N", 0.6598, 0.6805, 0.686], ["Sn", 0.974, 0.1501, 0.7625], ["Sn", 0.496, 0.1786, 0.9359], ["O", 0.3997, 0.6798, 0.8589], ["Sn", 0.557, 0.2328, 0.7195], ["Sn", 0.5793, 0.3393, 0.8725], ["Sn", 0.3286, 0.0022, 0.6588], ["Sn", 0.9911, 0.0493, 0.8836], ["Sn", 0.8993, 0.4846, 0.8315], ["N", 0.9085, 0.1401, 0.8556], ["O", 0.6464, 0.342, 0.959], ["O", 0.357, 0.061, 0.6986], ["Sn", 0.8778, 0.7891, 0.8345], ["O", 0.5089, 0.3571, 0.6916], ["O", 0.0482, 0.452, 0.8488], ["N", 0.7219, 0.5086, 0.8002], ["N", 0.1497, 0.6476, 0.8976], ["O", 0.4011, 0.855, 0.7417], ["O", 0.8089, 0.215, 0.9162], ["Hf", 0.2032, 0.7259, 0.7429], ["O", 0.1553, 0.8805, 0.7381], ["O", 0.6822, 0.9116, 0.7499], ["O", 0.4784, 0.492, 0.9586], ["O", 0.2662, 0.9423, 0.9022], ["O", 0.6887, 0.3694, 0.6403], ["O", 0.9813, 0.0056, 0.6419], ["O", 0.3268, 0.6597, 0.6405], ["O", 0.3001, 0.8549, 0.8502], ["O", 0.3424, 0.1759, 0.6407], ["O", 0.963, 0.8118, 0.6938], ["O", 0.8834, 0.2365, 0.7421], ["Sn", 0.8337, 0.8421, 0.6653], ["O", 0.1124, 0.3503, 0.9078], ["Sn", 0.8304, 0.8292, 0.9375], ["O", 0.1586, 0.6722, 0.6957], ["Sn", 0.3926, 0.4003, 0.8288], ["N", 0.8306, 0.1694, 0.6441], ["O", 0.4683, 0.3383, 0.9123], ["O", 0.8396, 0.5154, 0.6871], ["O", 0.2229, 0.3699, 0.8515], ["N", 0.6704, 0.8474, 0.9608], ["Sn", 0.3398, 0.3327, 0.666], ["Hf", 0.2866, 0.33, 0.9281], ["Hf", 0.0005, 0.1689, 0.6699], ["O", 0.5227, 0.831, 0.688], ["O", 0.9321, 0.4087, 0.796], ["O", 0.1816, 0.1885, 0.6914], ["O", 0.6655, 0.8428, 0.6394], ["N", 0.5599, 0.8774, 0.8019], ["N", 0.1513, 0.8217, 0.96], ["Sn", 0.1706, 0.5243, 0.6707], ["O", 0.4154, 0.2484, 0.8445], ["N", 0.6252, 0.4396, 0.7885], ["Sn", 0.4403, 0.9442, 0.8826], ["O", 0.3992, 0.2087, 0.745], ["Sn", 0.173, 0.6759, 0.9405], ["Sn", 0.269, 0.5129, 0.773], ["Sn", 0.2198, 0.0835, 0.7263], ["N", 0.9635, 0.6773, 0.8457], ["N", 0.5542, 0.1502, 0.8953], ["O", 0.3737, 0.531, 0.9052], ["O", 0.5354, 0.0395, 0.9584]]}, "structure_after_r2scan": {"lattice_angstrom": [[9.567, 5.524, 0.0], [-9.567, 5.524, 0.0], [0.0, 0.0, 46.644]], "sites_fractional": [["Ga", 0.0033, 0.5022, 0.6032], ["Ga", 0.1645, 0.8321, 0.6023], ["Ga", 0.0001, 0.0, 0.6017], ["Ga", 0.1664, 0.3319, 0.6018], ["Ga", 0.3308, 0.6653, 0.6004], ["Ga", 0.3355, 0.1681, 0.6002], ["Ga", 0.4995, 0.4967, 0.6008], ["Ga", 0.669, 0.8353, 0.5991], ["Ga", 0.5015, 0.9996, 0.6004], ["Ga", 0.6692, 0.3358, 0.6009], ["Ga", 0.834, 0.6668, 0.6007], ["Ga", 0.8339, 0.1665, 0.6033], ["N", 0.1666, 0.6675, 0.5876], ["N", 0.3335, 0.9993, 0.5881], ["N", 0.167, 0.1659, 0.5881], ["N", 0.3321, 0.498, 0.5876], ["N", 0.4995, 0.832, 0.5874], ["N", 0.5019, 0.3324, 0.587], ["N", 0.6668, 0.6659, 0.5874], ["N", 0.8353, 0.0024, 0.5874], ["N", 0.668, 0.1675, 0.5881], ["N", 0.8375, 0.5023, 0.5877], ["N", 0.9994, 0.8343, 0.5877], ["N", 0.0007, 0.3339, 0.5887], ["Ga", 0.166, 0.6665, 0.546], ["Ga", 0.333, 0.9995, 0.5459], ["Ga", 0.1664, 0.1666, 0.5459], ["Ga", 0.3328, 0.4994, 0.5458], ["Ga", 0.4996, 0.833, 0.5455], ["Ga", 0.5006, 0.3333, 0.5455], ["Ga", 0.6668, 0.6663, 0.5456], ["Ga", 0.8342, 0.0013, 0.5458], ["Ga", 0.6675, 0.1671, 0.5461], ["Ga", 0.8346, 0.5005, 0.546], ["Ga", 0.0, 0.8337, 0.5459], ["Ga", 0.9999, 0.3336, 0.5466], ["N", 0.0, 0.5, 0.5321], ["N", 0.1667, 0.8333, 0.5321], ["N", 0.0, 0.0, 0.5321], ["N", 0.1667, 0.3333, 0.5321], ["N", 0.3333, 0.6667, 0.5321], ["N", 0.3333, 0.1667, 0.5321], ["N", 0.5, 0.5, 0.5321], ["N", 0.6667, 0.8333, 0.5321], ["N", 0.5, 0.0, 0.5321], ["N", 0.6667, 0.3333, 0.5321], ["N", 0.8333, 0.6667, 0.5321], ["N", 0.8333, 0.1667, 0.5321], ["Ga", 0.0, 0.5, 0.4902], ["Ga", 0.1667, 0.8333, 0.4902], ["Ga", 0.0, 0.0, 0.4902], ["Ga", 0.1667, 0.3333, 0.4902], ["Ga", 0.3333, 0.6667, 0.4902], ["Ga", 0.3333, 0.1667, 0.4902], ["Ga", 0.5, 0.5, 0.4902], ["Ga", 0.6667, 0.8333, 0.4902], ["Ga", 0.5, 0.0, 0.4902], ["Ga", 0.6667, 0.3333, 0.4902], ["Ga", 0.8333, 0.6667, 0.4902], ["Ga", 0.8333, 0.1667, 0.4902], ["N", 0.1667, 0.6667, 0.4764], ["N", 0.3333, 1.0, 0.4764], ["N", 0.1667, 0.1667, 0.4764], ["N", 0.3333, 0.5, 0.4764], ["N", 0.5, 0.8333, 0.4764], ["N", 0.5, 0.3333, 0.4764], ["N", 0.6667, 0.6667, 0.4764], ["N", 0.8333, 1.0, 0.4764], ["N", 0.6667, 0.1667, 0.4764], ["N", 0.8333, 0.5, 0.4764], ["N", 0.0, 0.8333, 0.4764], ["N", 1.0, 0.3333, 0.4764], ["Ga", 0.1667, 0.6667, 0.4345], ["Ga", 0.3333, 1.0, 0.4345], ["Ga", 0.1667, 0.1667, 0.4345], ["Ga", 0.3333, 0.5, 0.4345], ["Ga", 0.5, 0.8333, 0.4345], ["Ga", 0.5, 0.3333, 0.4345], ["Ga", 0.6667, 0.6667, 0.4345], ["Ga", 0.8333, 1.0, 0.4345], ["Ga", 0.6667, 0.1667, 0.4345], ["Ga", 0.8333, 0.5, 0.4345], ["Ga", 0.0, 0.8333, 0.4345], ["Ga", 1.0, 0.3333, 0.4345], ["N", 0.0, 0.5, 0.4208], ["N", 0.1667, 0.8333, 0.4208], ["N", 0.0, 0.0, 0.4208], ["N", 0.1667, 0.3333, 0.4208], ["N", 0.3333, 0.6667, 0.4208], ["N", 0.3333, 0.1667, 0.4208], ["N", 0.5, 0.5, 0.4208], ["N", 0.6667, 0.8333, 0.4208], ["N", 0.5, 0.0, 0.4208], ["N", 0.6667, 0.3333, 0.4208], ["N", 0.8333, 0.6667, 0.4208], ["N", 0.8333, 0.1667, 0.4208], ["Ga", 0.0, 0.5, 0.3788], ["Ga", 0.1667, 0.8333, 0.3788], ["Ga", 0.0, 0.0, 0.3788], ["Ga", 0.1667, 0.3333, 0.3788], ["Ga", 0.3333, 0.6667, 0.3788], ["Ga", 0.3333, 0.1667, 0.3788], ["Ga", 0.5, 0.5, 0.3788], ["Ga", 0.6667, 0.8333, 0.3788], ["Ga", 0.5, 0.0, 0.3788], ["Ga", 0.6667, 0.3333, 0.3788], ["Ga", 0.8333, 0.6667, 0.3788], ["Ga", 0.8333, 0.1667, 0.3788], ["N", 0.1667, 0.6667, 0.3651], ["N", 0.3333, 1.0, 0.3651], ["N", 0.1667, 0.1667, 0.3651], ["N", 0.3333, 0.5, 0.3651], ["N", 0.5, 0.8333, 0.3651], ["N", 0.5, 0.3333, 0.3651], ["N", 0.6667, 0.6667, 0.3651], ["N", 0.8333, 1.0, 0.3651], ["N", 0.6667, 0.1667, 0.3651], ["N", 0.8333, 0.5, 0.3651], ["N", 0.0, 0.8333, 0.3651], ["N", 1.0, 0.3333, 0.3651], ["H", 0.3333, 1.0, 0.3432], ["H", 0.1667, 0.1667, 0.3432], ["H", 0.3333, 0.5, 0.3432], ["H", 0.5, 0.8333, 0.3432], ["H", 0.6667, 0.6667, 0.3432], ["H", 0.6667, 0.1667, 0.3432], ["H", 0.8333, 0.5, 0.3432], ["H", 0.0, 0.8333, 0.3432], ["H", 1.0, 0.3333, 0.3432], ["Ga", 0.0002, 0.5002, 0.0013], ["Ga", 0.1659, 0.8323, 0.0006], ["Ga", 0.9988, 0.9973, 0.0003], ["Ga", 0.1672, 0.3329, 0.001], ["Ga", 0.3324, 0.6673, 0.0004], ["Ga", 0.3312, 0.165, 0.9979], ["Ga", 0.4964, 0.4985, 0.9998], ["Ga", 0.6684, 0.837, 0.0003], ["Ga", 0.5014, 0.0024, 0.9991], ["Ga", 0.6648, 0.3346, 0.9994], ["Ga", 0.8319, 0.6669, 0.9995], ["Ga", 0.8344, 0.1656, 0.0037], ["N", 0.1655, 0.6654, 0.0145], ["N", 0.3356, 0.0021, 0.0133], ["N", 0.166, 0.1648, 0.0133], ["N", 0.3327, 0.4994, 0.0142], ["N", 0.5008, 0.8368, 0.0136], ["N", 0.4975, 0.3323, 0.013], ["N", 0.664, 0.6658, 0.0133], ["N", 0.8351, 0.9989, 0.015], ["N", 0.6671, 0.1698, 0.0137], ["N", 0.8319, 0.4998, 0.0128], ["N", 0.9972, 0.8306, 0.0143], ["N", 0.0017, 0.3348, 0.0145], ["Ga", 0.1669, 0.6669, 0.056], ["Ga", 0.3341, 0.0008, 0.0552], ["Ga", 0.1669, 0.1661, 0.0554], ["Ga", 0.3336, 0.5001, 0.0558], ["Ga", 0.5002, 0.8343, 0.0555], ["Ga", 0.4991, 0.3329, 0.0552], ["Ga", 0.6662, 0.6665, 0.0553], ["Ga", 0.8338, 0.999, 0.0564], ["Ga", 0.6657, 0.167, 0.0557], ["Ga", 0.8329, 0.5002, 0.0554], ["Ga", 0.9994, 0.8327, 0.0557], ["Ga", 0.001, 0.3341, 0.0563], ["N", 0.0, 0.5, 0.0694], ["N", 0.1667, 0.8333, 0.0694], ["N", 0.0, 0.0, 0.0694], ["N", 0.1667, 0.3333, 0.0694], ["N", 0.3333, 0.6667, 0.0694], ["N", 0.3333, 0.1667, 0.0694], ["N", 0.5, 0.5, 0.0694], ["N", 0.6667, 0.8333, 0.0694], ["N", 0.5, 0.0, 0.0694], ["N", 0.6667, 0.3333, 0.0694], ["N", 0.8333, 0.6667, 0.0694], ["N", 0.8333, 0.1667, 0.0694], ["Ga", 0.0, 0.5, 0.1114], ["Ga", 0.1667, 0.8333, 0.1114], ["Ga", 0.0, 0.0, 0.1114], ["Ga", 0.1667, 0.3333, 0.1114], ["Ga", 0.3333, 0.6667, 0.1114], ["Ga", 0.3333, 0.1667, 0.1114], ["Ga", 0.5, 0.5, 0.1114], ["Ga", 0.6667, 0.8333, 0.1114], ["Ga", 0.5, 0.0, 0.1114], ["Ga", 0.6667, 0.3333, 0.1114], ["Ga", 0.8333, 0.6667, 0.1114], ["Ga", 0.8333, 0.1667, 0.1114], ["N", 0.1667, 0.6667, 0.1251], ["N", 0.3333, 1.0, 0.1251], ["N", 0.1667, 0.1667, 0.1251], ["N", 0.3333, 0.5, 0.1251], ["N", 0.5, 0.8333, 0.1251], ["N", 0.5, 0.3333, 0.1251], ["N", 0.6667, 0.6667, 0.1251], ["N", 0.8333, 1.0, 0.1251], ["N", 0.6667, 0.1667, 0.1251], ["N", 0.8333, 0.5, 0.1251], ["N", 0.0, 0.8333, 0.1251], ["N", 1.0, 0.3333, 0.1251], ["Ga", 0.1667, 0.6667, 0.167], ["Ga", 0.3333, 1.0, 0.167], ["Ga", 0.1667, 0.1667, 0.167], ["Ga", 0.3333, 0.5, 0.167], ["Ga", 0.5, 0.8333, 0.167], ["Ga", 0.5, 0.3333, 0.167], ["Ga", 0.6667, 0.6667, 0.167], ["Ga", 0.8333, 1.0, 0.167], ["Ga", 0.6667, 0.1667, 0.167], ["Ga", 0.8333, 0.5, 0.167], ["Ga", 0.0, 0.8333, 0.167], ["Ga", 1.0, 0.3333, 0.167], ["N", 0.0, 0.5, 0.1808], ["N", 0.1667, 0.8333, 0.1808], ["N", 0.0, 0.0, 0.1808], ["N", 0.1667, 0.3333, 0.1808], ["N", 0.3333, 0.6667, 0.1808], ["N", 0.3333, 0.1667, 0.1808], ["N", 0.5, 0.5, 0.1808], ["N", 0.6667, 0.8333, 0.1808], ["N", 0.5, 0.0, 0.1808], ["N", 0.6667, 0.3333, 0.1808], ["N", 0.8333, 0.6667, 0.1808], ["N", 0.8333, 0.1667, 0.1808], ["Ga", 0.0, 0.5, 0.2227], ["Ga", 0.1667, 0.8333, 0.2227], ["Ga", 0.0, 0.0, 0.2227], ["Ga", 0.1667, 0.3333, 0.2227], ["Ga", 0.3333, 0.6667, 0.2227], ["Ga", 0.3333, 0.1667, 0.2227], ["Ga", 0.5, 0.5, 0.2227], ["Ga", 0.6667, 0.8333, 0.2227], ["Ga", 0.5, 0.0, 0.2227], ["Ga", 0.6667, 0.3333, 0.2227], ["Ga", 0.8333, 0.6667, 0.2227], ["Ga", 0.8333, 0.1667, 0.2227], ["N", 0.1667, 0.6667, 0.2364], ["N", 0.3333, 1.0, 0.2364], ["N", 0.1667, 0.1667, 0.2364], ["N", 0.3333, 0.5, 0.2364], ["N", 0.5, 0.8333, 0.2364], ["N", 0.5, 0.3333, 0.2364], ["N", 0.6667, 0.6667, 0.2364], ["N", 0.8333, 1.0, 0.2364], ["N", 0.6667, 0.1667, 0.2364], ["N", 0.8333, 0.5, 0.2364], ["N", 0.0, 0.8333, 0.2364], ["N", 1.0, 0.3333, 0.2364], ["H", 0.3333, 1.0, 0.2583], ["H", 0.1667, 0.1667, 0.2583], ["H", 0.3333, 0.5, 0.2583], ["H", 0.5, 0.8333, 0.2583], ["H", 0.6667, 0.6667, 0.2583], ["H", 0.6667, 0.1667, 0.2583], ["H", 0.8333, 0.5, 0.2583], ["H", 0.0, 0.8333, 0.2583], ["H", 1.0, 0.3333, 0.2583], ["N", 0.1592, 0.8411, 0.6425], ["O", 0.0124, 0.3375, 0.6871], ["O", 0.1715, 0.1371, 0.9096], ["N", 0.8107, 0.8595, 0.8021], ["O", 0.8501, 0.1601, 0.9644], ["O", 0.5473, 0.5065, 0.8553], ["Sn", 0.2031, 0.5069, 0.8789], ["O", 0.0398, 0.9719, 0.8584], ["O", 0.8538, 0.0005, 0.9122], ["O", 0.9973, 0.974, 0.9605], ["Sn", 0.7355, 0.9781, 0.8265], ["N", 0.649, 0.6748, 0.9146], ["Sn", 0.5597, 0.6679, 0.8759], ["O", 0.1318, 0.4998, 0.7415], ["O", 0.7267, 0.8268, 0.8578], ["Sn", 0.6083, 0.7525, 0.7209], ["Sn", 0.4995, 0.6643, 0.6601], ["O", 0.4961, 0.9923, 0.641], ["Sn", 0.9839, 0.3213, 0.9401], ["Sn", 0.0243, 0.3018, 0.8213], ["Sn", 0.3599, 0.7476, 0.8197], ["O", 0.7192, 0.368, 0.7421], ["O", 0.6138, 0.0126, 0.856], ["O", 0.9746, 0.6248, 0.7493], ["Sn", 0.5658, 0.9989, 0.762], ["N", 0.0115, 0.5099, 0.6445], ["O", 0.1667, 0.3168, 0.6425], ["N", 0.4317, 0.5642, 0.8043], ["O", 0.7304, 0.6974, 0.7481], ["Sn", 0.9405, 0.7884, 0.7398], ["O", 0.9949, 0.832, 0.9113], ["O", 0.0085, 0.4941, 0.9603], ["N", 0.5018, 0.4922, 0.6412], ["N", 0.1578, 0.3025, 0.7895], ["O", 0.1578, 0.3247, 0.9607], ["N", 0.0214, 0.0097, 0.7415], ["Sn", 0.6594, 0.5048, 0.933], ["O", 0.8368, 0.6763, 0.6416], ["Sn", 0.4932, 0.6839, 0.9396], ["Sn", 0.161, 0.9774, 0.9368], ["N", 0.3231, 0.1638, 0.9562], ["O", 0.8313, 0.9955, 0.6879], ["N", 0.3264, 0.6592, 0.9604], ["Sn", 0.103, 0.7795, 0.8789], ["O", 0.4623, 0.6217, 0.7487], ["Sn", 0.6588, 0.015, 0.6689], ["O", 0.8635, 0.1324, 0.7982], ["N", 0.7244, 0.3322, 0.8463], ["N", 0.2264, 0.6602, 0.7872], ["Sn", 0.7518, 0.2054, 0.8733], ["Sn", 0.6163, 0.728, 0.7826], ["O", 0.5264, 0.8626, 0.9095], ["Sn", 0.0207, 0.6829, 0.6685], ["Sn", 0.8349, 0.3349, 0.666], ["Sn", 0.9128, 0.4153, 0.7518], ["O", 0.3377, 0.5039, 0.6854], ["O", 0.8069, 0.6574, 0.9593], ["Sn", 0.6947, 0.0198, 0.9361], ["N", 0.6705, 0.1814, 0.6904], ["Hf", 0.6694, 0.4963, 0.6689], ["O", 0.7359, 0.4647, 0.8987], ["N", 0.6645, 0.6764, 0.6863], ["Sn", 0.9784, 0.1403, 0.7633], ["Sn", 0.4979, 0.1792, 0.9357], ["O", 0.3888, 0.6677, 0.8593], ["Sn", 0.5583, 0.2235, 0.7202], ["Sn", 0.5711, 0.3421, 0.8713], ["Sn", 0.3315, 0.9973, 0.659], ["Sn", 0.0126, 0.1064, 0.8829], ["Sn", 0.8997, 0.4973, 0.8313], ["N", 0.8988, 0.1558, 0.8541], ["O", 0.6491, 0.3444, 0.9587], ["O", 0.3567, 0.0521, 0.699], ["Sn", 0.8882, 0.8153, 0.8363], ["O", 0.5122, 0.3503, 0.6916], ["O", 0.0572, 0.4705, 0.8468], ["N", 0.7071, 0.4972, 0.7961], ["N", 0.131, 0.6246, 0.8994], ["O", 0.4033, 0.846, 0.7404], ["O", 0.8054, 0.2187, 0.9154], ["Hf", 0.2052, 0.7189, 0.7425], ["O", 0.1607, 0.8755, 0.7405], ["O", 0.6826, 0.9058, 0.7498], ["O", 0.4819, 0.4946, 0.9589], ["O", 0.2671, 0.9288, 0.9037], ["O", 0.6909, 0.3661, 0.6401], ["O", 0.9844, 0.0037, 0.6419], ["O", 0.3304, 0.6546, 0.6405], ["O", 0.2941, 0.8431, 0.851], ["O", 0.3447, 0.1716, 0.6407], ["O", 0.9686, 0.8071, 0.6937], ["O", 0.8944, 0.2318, 0.742], ["Sn", 0.8391, 0.8381, 0.6658], ["O", 0.0995, 0.3229, 0.9056], ["Sn", 0.8352, 0.8312, 0.9349], ["O", 0.1626, 0.6668, 0.6951], ["Sn", 0.37, 0.3832, 0.8269], ["N", 0.833, 0.1653, 0.644], ["O", 0.4714, 0.3424, 0.9129], ["O", 0.8427, 0.5105, 0.6869], ["O", 0.2069, 0.3532, 0.8526], ["N", 0.6752, 0.8485, 0.9595], ["Sn", 0.3436, 0.3288, 0.6663], ["Hf", 0.289, 0.3272, 0.9292], ["Hf", 0.0051, 0.1643, 0.671], ["O", 0.5273, 0.8252, 0.6883], ["O", 0.9301, 0.4083, 0.7965], ["O", 0.1851, 0.1843, 0.6912], ["O", 0.668, 0.8379, 0.6395], ["N", 0.5542, 0.8728, 0.8014], ["N", 0.163, 0.8273, 0.9611], ["Sn", 0.1734, 0.518, 0.6704], ["O", 0.408, 0.2418, 0.8432], ["N", 0.6048, 0.4179, 0.7879], ["Sn", 0.4395, 0.9463, 0.8817], ["O", 0.4005, 0.2033, 0.7453], ["Sn", 0.174, 0.6767, 0.941], ["Sn", 0.2731, 0.5095, 0.7722], ["Sn", 0.2214, 0.0747, 0.7269], ["N", 0.9655, 0.6921, 0.845], ["N", 0.5484, 0.1542, 0.894], ["O", 0.3629, 0.523, 0.9071], ["O", 0.5389, 0.0411, 0.9585]]}, "definitions": "The barrier for holes is the channel's valence edge less the insulator's, and that for electrons is the insulator's conduction edge less the channel's. By our own rule, the glass's valence edge passes over one filled level for every 20 anions, which in oxides usually puts it 0.2 to 0.7 eV under the highest, and with nitrogen can put it further. Its conduction edge passes over up to as many empty levels that are spread over fewer than ten atoms.", "notes_on_the_results": {"known_limit": "Against 12 measured cases on GaN and SiC, ten of this method's conduction edges were within about 0.8 eV, as often high as low. MgO's was about 3 eV too low, and that of an oxide of Al and Ti 1.5 eV too high. So a change in the barrier for electrons between insulators was no better than predicting none. "}, "run_times": ["r²SCAN and HSE06 on the channel's crystal (4 atoms): 11 s on 16 vCPUs (Intel Xeon).", "melt, quench and vibrations of the glass with PET-MAD, 6 runs (112 atoms): 2,591 to 2,926 s each on 4 vCPUs (AMD EPYC).", "r²SCAN relaxation of the glass in the DFT code, 6 runs (112 atoms): 140 to 654 s each on 16 vCPUs (AMD EPYC, Intel Xeon).", "levels of the glass in the DFT code, once with HSE06 and twice with dielectric-dependent PBE0, 5 runs (112 atoms): 381 to 610 s each on 16 vCPUs (AMD EPYC, Intel Xeon).", "melt and quench of the insulator on the channel with PET-MAD, 10 runs (291 atoms): 1,044 to 2,365 s each on 16 vCPUs (AMD EPYC).", "r²SCAN relaxation of the stack in the DFT code, 10 runs (381 atoms): 440 to 945 s each on 16 vCPUs (AMD EPYC, Intel Xeon)."]}